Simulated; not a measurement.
{"film": "amorphous La₂Hf₂O₇", "guest": "Sn", "charge": "+2", "method": "Plane-wave PAW DFT in our DFT code, at Γ, in fixed periodic cells with one added atom of the guest. Many starts were proposed by a learned potential, and r²SCAN found every structure here, with a cutoff of 330 eV, coarse grids and a held total spin. Energies are single points at those structures, with a free spin and the program's search for lower electronic states, in r²SCAN, r²SCAN+rVV10 and PBEsol at 570 eV, and in HSE06 and DD-PBE0 at 510 eV. (The cutoffs are smooth, and the program's warnings quote their upper ends, 10% higher.) Another method may prefer another site, spin or path than r²SCAN's. DD-PBE0 is PBE0 with 1/ε∞ of exact exchange, here 0.24. A full shell with a wide gap was tested for a magnetic state only in r²SCAN. There is no spin–orbit coupling, and no thermal or zero-point term. A cell's highest filled and lowest empty Kohn–Sham levels are given where they lie at the guest, shifted for its images, which can put them outside the gap.", "cells": "The film is modelled by 6 periodic cells, with no surface, which were chosen from 8 for a low energy and a wide gap. First the learned potential PET-MAD-S 1.6 quenched them from the melt at a median rate of about 80 K/ps, with springs to keep hot anions from pairing. r²SCAN, in an earlier build of our DFT code, then aged each by keeping whichever of over 100 local disturbances lowered it, and r²SCAN+rVV10 relaxed it to zero stress. This record uses 2 of them.", "check_against_measurements": "This film and charge haven't been checked. In the method's main check, which it missed, singly charged ions' barriers in SiO₂ and As₂Se₃ were about a quarter too low. Six looser comparisons were from 56% too low to 31% too high, and four disputed or doubtful measurements were missed by factors of 2 to 9.", "known_errors": "Cells' barriers scatter by a median 21% of their mean. A missed chain leaves a barrier too high, and a missed site too low. Searched twice as hard from another seed, 11 barriers under 2.8 eV moved by a mean of 7% (37% at worst). Higher ones are usually too high: 11 moved by a mean of 12% (39% at worst), mostly downwards. The RPA, at r²SCAN's structures, differed from 113 full shells' barriers by a mean of 4%, and VASP's r²SCAN from 14 barriers by 1%. In cells four times as large, 9 barriers at charge +1 moved by a mean of 1.4%, and 3 other saddles weren't found again. Real films have rarer and deeper traps, and other defects, than a few small cells do.", "film_alone": {"atoms_in_a_cell": {"Hf": 20, "La": 20, "O": 70}, "density_g_per_cm3": 7.73, "r²SCAN_permittivity_at_Γ_as_a_median_of_three_cells": {"static": 21.91, "optical": 4.13}, "gap_at_Γ_eV": {"r²SCAN": 4.1, "r²SCAN+rVV10": 4.03, "PBEsol": 3.6, "HSE06": 5.19, "DD-PBE0": 5.84}}, "definitions": "A cell's barrier is the highest top on the lowest chain of hops found that takes the guest from its lowest site to a site at least 10 Å away, and counts from the lowest site. The search, in r²SCAN, pulled the guest from the low sites in many directions, ran elastic bands between some of them, converged the saddles that mattered, and relaxed to both sides of each. The other methods were run only at the first site and r²SCAN's one or two highest tops, so they can miss their own highest. It's that atom's own barrier, with no field and no other defect. The charge is the whole cell's, and the barrier has no correction for its images. The film's strain energy is that of its atoms as they stand, with the guest taken away, over the untouched film. Its lasting change compares the last site with the first, each emptied and relaxed. Two of the film's atoms count as bonded up to 0.33 Å over their covalent radii's sum, unless both are Si, Ge, B or P and they share two or more N, O or C neighbours. A bond is listed as broken or made only if their distance also changes by over 0.5 Å, and a metal's contacts with metals, Si or Ge aren't listed.", "this_charge's_mean_energy_over_the_stablest_at_mid-gap_eV": {"r²SCAN": 0.0, "HSE06": 0.0}, "mean_barrier_eV": {"r²SCAN": 3.58, "r²SCAN+rVV10": 3.59, "PBEsol": 3.15, "HSE06": 3.55, "DD-PBE0": 3.57}, "methods_spread_percent_of_r²SCAN's": 12, "methods_agree_on_the_cells'_order": true, "rates": {"about": "log₁₀ of the rate a second of such a move, from each method's mean barrier, with an assumed prefactor of 10¹³ a second, no field, and the film and the charge unchanged. An error of 0.2 eV is 1.5 powers of ten at 400 °C.", "100 °C": {"r²SCAN": -35.4, "r²SCAN+rVV10": -35.5, "PBEsol": -29.5, "HSE06": -34.9, "DD-PBE0": -35.2, "r²SCAN's_slowest_and_fastest_cells": [-38.2, -32.5]}, "400 °C": {"r²SCAN": -13.8, "r²SCAN+rVV10": -13.9, "PBEsol": -10.6, "HSE06": -13.6, "DD-PBE0": -13.7, "r²SCAN's_slowest_and_fastest_cells": [-15.4, -12.2]}}, "by_cell": {"cell 1": {"search": "8 paths that a learned potential proposed, 241 pulls and 13 bands met 125 sites and 38 converged saddles, in 11,469 force calls, of which the last 5,034 gained little or nothing.", "barrier_eV": {"r²SCAN": 3.37, "r²SCAN+rVV10": 3.36, "PBEsol": 3.01, "HSE06": 3.41, "DD-PBE0": 3.42}, "r²SCAN": {"lowest_site": {"film's_bonds_changed": {"broken": {"Hf–O": 1, "La–O": 8}, "made": {"Hf–O": 1, "La–O": 6}}, "neighbours_Å": "O 2.08, O 2.15, O 2.22, O 2.51, La 3.35", "guest's_Bader_charge_e": 1.35, "cell's_moment_μB": 0, "highest_filled_level": {"over_the_film's_valence_edge_eV": 0.29, "share_on_the_guest": 0.37}, "film's_strain_energy_eV": 3.42, "atoms_within_3.6_Å_of_the_guest_xyz": "O 0.60 1.80 -0.86; O -1.51 1.13 1.02; O -1.69 0.12 -1.43; O 1.23 0.63 2.09; O -1.97 -1.84 0.80; O 2.94 0.15 -0.34; Hf -3.00 -0.28 0.01; La 0.83 2.90 1.46; La 0.73 -3.09 -1.08; Hf 2.93 -0.34 1.64; Hf 2.59 1.83 -1.47; La -0.79 1.53 -3.09"}, "highest_top": {"distance_from_the_lowest_site_Å": 8.5, "film's_bonds_changed_since_then": {"broken": {"Hf–O": 1, "La–O": 11}, "made": {"Hf–O": 1, "La–O": 12}}, "neighbours_Å": "O 1.97, O 2.19, O 2.23", "guest's_Bader_charge_e": 1.29, "cell's_moment_μB": 0, "highest_filled_level": {"over_the_film's_valence_edge_eV": 0.81, "share_on_the_guest": 0.29}, "lowest_empty_level": {"over_the_film's_valence_edge_eV": 2.82, "share_on_the_guest": 0.39}, "film's_strain_energy_eV": 4.57, "atoms_within_3.6_Å_of_the_guest_xyz": "O -0.87 0.54 -1.69; O -1.07 -1.89 0.27; O 1.62 1.51 -0.23; O -0.15 1.68 2.17; Hf 1.89 1.07 1.85; O 2.12 -1.07 2.05; La -0.49 2.99 -1.09; O -3.08 0.78 0.68; La -0.31 -2.44 -2.18; La -1.94 0.07 2.81"}, "hops": [{"top_eV": 2.17, "neighbours_at_the_top_Å": "O 2.02, O 2.22, O 2.35, La 3.05", "next_site_eV": 1.1, "neighbours_there_Å": "O 2.06, O 2.06, O 2.09, La 3.05", "guest_moves_Å": 3.6, "film's_largest_move_Å": 2.3, "lesser_sites_passed": 5}, {"top_eV": 1.88, "neighbours_at_the_top_Å": "O 2.02, O 2.02, O 2.63, La 3.04", "next_site_eV": 0.54, "neighbours_there_Å": "O 2.02, O 2.10, O 2.22, O 2.54", "guest_moves_Å": 2.4, "film's_largest_move_Å": 0.6, "lesser_sites_passed": 1}, {"top_eV": 2.47, "neighbours_at_the_top_Å": "O 2.06, O 2.09, O 2.09, La 3.00", "next_site_eV": 1.81, "neighbours_there_Å": "O 2.15, O 2.16, O 2.18, O 2.23, La 3.00", "guest_moves_Å": 2.9, "film's_largest_move_Å": 1.2, "lesser_sites_passed": 2}, {"top_eV": 3.28, "neighbours_at_the_top_Å": "O 1.97, O 2.10, O 2.43, La 3.02", "next_site_eV": 2.5, "neighbours_there_Å": "O 2.05, O 2.10, O 2.10, La 3.02", "guest_moves_Å": 3.3, "film's_largest_move_Å": 1.8, "lesser_sites_passed": 5}, {"top_eV": 3.37, "neighbours_at_the_top_Å": "O 1.97, O 2.19, O 2.23", "next_site_eV": 0.9, "neighbours_there_Å": "O 2.04, O 2.11, O 2.16, La 3.28", "guest_moves_Å": 2.3, "film's_largest_move_Å": 2.1, "lesser_sites_passed": 4}, {"top_eV": 2.54, "neighbours_at_the_top_Å": "O 2.05, O 2.08, O 2.59, La 3.13, Hf 3.14", "next_site_eV": 2.52, "neighbours_there_Å": "O 2.04, O 2.13, O 2.29, Hf 3.09, La 3.13", "guest_moves_Å": 2.2, "film's_largest_move_Å": 1.7, "lesser_sites_passed": 1}], "film's_bonds_changed_at_the_end": {"broken": {"Hf–O": 1, "La–O": 10}, "made": {"Hf–O": 1, "La–O": 10}}, "lasting_change_in_the_film_eV": -0.07}}, "cell 2": {"search": "10 paths that a learned potential proposed, 162 pulls and 9 bands met 118 sites and 32 converged saddles, in 9,783 force calls, of which the last 4,914 gained little or nothing.", "barrier_eV": {"r²SCAN": 3.79, "r²SCAN+rVV10": 3.83, "PBEsol": 3.29, "HSE06": 3.68, "DD-PBE0": 3.72}, "r²SCAN": {"lowest_site": {"film's_bonds_changed": {"broken": {"La–O": 7}, "made": {"Hf–O": 2, "La–O": 5}}, "neighbours_Å": "O 2.01, O 2.08, O 2.33, O 2.52, La 3.10", "guest's_Bader_charge_e": 1.36, "cell's_moment_μB": 0, "highest_filled_level": {"over_the_film's_valence_edge_eV": 0.35, "share_on_the_guest": 0.34}, "film's_strain_energy_eV": 3.72, "atoms_within_3.6_Å_of_the_guest_xyz": "O 0.52 -1.77 -0.80; O 0.66 0.84 -1.78; O 1.98 0.83 0.91; O -2.14 0.75 -1.10; La -2.30 -0.17 2.08; O -1.71 -2.29 1.31; O -1.57 2.21 1.74; Hf -1.15 1.21 -2.85; La 3.01 1.26 -1.24; O -1.28 -0.85 -3.18; La 2.41 -2.65 0.32"}, "highest_top": {"distance_from_the_lowest_site_Å": 3.5, "film's_bonds_changed_since_then": {"broken": {"Hf–O": 2, "La–O": 12}, "made": {"La–O": 13}}, "neighbours_Å": "O 1.97, O 2.06, La 2.89, La 3.05", "guest's_Bader_charge_e": 1.29, "cell's_moment_μB": 0, "lowest_empty_level": {"over_the_film's_valence_edge_eV": 3.06, "share_on_the_guest": 0.34}, "film's_strain_energy_eV": 5.7, "atoms_within_3.6_Å_of_the_guest_xyz": "O 1.49 -0.73 1.06; O 0.35 -1.12 -1.69; O -2.56 -0.55 0.59; La -0.81 0.89 -2.63; O 2.02 1.98 -0.93; La 0.26 0.85 2.92; La 1.92 -2.62 -0.53; O -2.64 1.71 -1.17; O -2.15 2.53 1.28"}, "hops": [{"top_eV": 1.89, "neighbours_at_the_top_Å": "O 2.14, O 2.18, O 2.46, O 2.56", "next_site_eV": 1.34, "neighbours_there_Å": "O 2.10, O 2.15, O 2.20, La 3.14", "guest_moves_Å": 3.3, "film's_largest_move_Å": 2.3, "lesser_sites_passed": 3}, {"top_eV": 2.0, "neighbours_at_the_top_Å": "O 2.04, O 2.15, O 2.32, O 2.63, La 3.03", "next_site_eV": 0.4, "neighbours_there_Å": "O 2.05, O 2.10, O 2.11, La 3.06", "guest_moves_Å": 3.2, "film's_largest_move_Å": 1.0, "lesser_sites_passed": 1}, {"top_eV": 3.79, "neighbours_at_the_top_Å": "O 1.97, O 2.06, La 2.89, La 3.05", "next_site_eV": 1.55, "neighbours_there_Å": "O 2.00, O 2.02, O 2.10, Hf 3.00, La 3.03", "guest_moves_Å": 5.4, "film's_largest_move_Å": 1.2, "lesser_sites_passed": 2}, {"top_eV": 3.23, "neighbours_at_the_top_Å": "O 2.01, O 2.14, O 2.15, O 2.47, La 2.91, La 3.51", "next_site_eV": 2.19, "neighbours_there_Å": "O 2.04, O 2.05, O 2.22, La 3.03", "guest_moves_Å": 1.7, "film's_largest_move_Å": 2.0, "lesser_sites_passed": 5}, {"top_eV": 3.27, "neighbours_at_the_top_Å": "O 2.02, O 2.06, O 2.57, Hf 3.08", "next_site_eV": 2.11, "neighbours_there_Å": "O 2.08, O 2.12, O 2.13, O 2.60", "guest_moves_Å": 2.7, "film's_largest_move_Å": 0.9, "lesser_sites_passed": 2}, {"top_eV": 2.73, "neighbours_at_the_top_Å": "O 2.02, O 2.03, La 3.09", "next_site_eV": 1.34, "neighbours_there_Å": "O 2.10, O 2.15, O 2.20, La 3.14", "guest_moves_Å": 3.1, "film's_largest_move_Å": 1.7, "lesser_sites_passed": 1}], "film's_bonds_changed_at_the_end": {"broken": {"Hf–O": 3, "La–O": 5}, "made": {"La–O": 9}}, "lasting_change_in_the_film_eV": -0.92}}}, "doubts": ["Some of these results are doubtful; see the notes after them."], "notes_on_the_results": {"doubts": ["In cell 1 the guest leaves the film damaged, so a lower way probably exists, which may be a collective one.", "In cell 1 a clearly lower chain also goes 10 Å, but was followed only as far as a shallow site, so the barrier may be too high."]}, "run_times": ["further relaxations at one charge, in r²SCAN at the searches' cutoff, in our DFT code, 2 runs (111 atoms): 100 to 114 s each on one H100.", "a stretch of the search for hops, in r²SCAN at the searches' cutoff, in our DFT code, 4 runs (111 atoms): 487 to 965 s each on one H100.", "searches for saddles and their ends with a learned potential, and not DFT, 4 runs (111 atoms): 434 to 710 s each on one shared H100.", "saddles from proposed paths, in r²SCAN at the searches' cutoff, in our DFT code, 2 runs (111 atoms): 220 to 252 s each on one H100.", "bands that could complete a lower chain, in r²SCAN at the searches' cutoff, in our DFT code, 2 runs (111 atoms): 39 to 55 s each on one H100.", "single points in r²SCAN, with the search for lower states, in our DFT code, 8 runs (110 to 111 atoms): 222 to 1,273 s each on 8 vCPUs (AMD EPYC 9755).", "single points in r²SCAN, then r²SCAN+rVV10, then PBEsol, with the search for lower states, in our DFT code, 5 runs (111 atoms): 203 to 344 s each on 8 vCPUs (AMD EPYC 9755).", "single points in HSE06, then DD-PBE0, with the search for lower states, in our DFT code, 5 runs (111 atoms): 19 to 47 s each on one H100.", "relaxations of the film with the guest taken out, in r²SCAN at the searches' cutoff, in our DFT code, 2 runs (110 atoms): 550 to 619 s each on 4 vCPUs (AMD EPYC 9755)."]}